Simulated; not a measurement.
{"formula": "LaV2Al20", "space_group": "Fd-3m", "property": "sound speeds, the Debye temperature, and rough estimates of the thermal conductivity", "method": {"name": "Christoffel's equation for sound, starting from the crystal as relaxed in r²SCAN", "program": "VASP 6.6.1", "run_in": "r²SCAN", "by_quantity": ["Debye temperature, longitudinal speed of sound, transverse speed of sound: r²SCAN, from the elastic constants"], "in_general": "The elastic constants, from strained cells in the ground state's own method, give the speeds and the Debye temperature. Cahill's model gives the conductivity of a glass, and Slack's formula a rough one for the crystal, with no scattering calculated and the anharmonicity guessed from Poisson's ratio. In our test on 51 measured crystals, with r²SCAN's elastic constants, Slack's was typically off by a factor of 2.6, either way. The ground state's own program gives the stresses. Our own scripts fit the elastic constants to them, and apply the published formulas."}, "structure": {"origin_choice": 2, "cell": {"a": 14.476}, "sites": [["La", "8a", 0.125, 0.125, 0.125], ["V", "16d", 0.5, 0.5, 0.5], ["Al", "16c", 0, 0, 0], ["Al", "48f", 0.4874, 0.125, 0.125], ["Al", "96g", 0.0584, 0.0584, 0.3269]], "relaxed_in": "r²SCAN", "starting_structure": "a measured one from the Crystallography Open Database"}, "values": {"longitudinal_sound_speed_of_a_polycrystal_in_km/s": 7.42, "shear_sound_speed_of_a_polycrystal_in_km/s": 4.44, "Debye_mean_of_the_sound_speeds_in_km/s": 4.91, "highest_sound_speed_in_any_direction_in_km/s": 7.54, "lowest_sound_speed_in_any_direction_in_km/s": 4.23, "acoustic_impedance_of_a_polycrystal_in_MRayl": 25.4, "Debye_temperature_from_the_elastic_constants_in_K": 575, "least_lattice_thermal_conductivity_at_300_K_by_Cahill's_model_in_W/(m_K)": 1.14, "lattice_thermal_conductivity_at_300_K_by_Slack's_formula_in_W/(m_K)": null}, "notes_on_the_results": {"notes": ["Sound, from the elastic constants by VASP's r²SCAN: in a polycrystal 7.42 km/s lengthwise and 4.44 in shear, from a bulk modulus of 98.3 GPa, a shear modulus of 67.5 GPa and a density of 3.42 g/cm³. Its acoustic impedance is 25.4 MRayl.", "The three waves' speeds in km/s are 7.26, 4.59 and 4.59 along a. Over all directions they range from 4.23 to 7.54.", "Debye temperature: 575 K, from a mean speed of 4.91 km/s, which is over the single crystal's directions and weights the slowest waves most.", "Cahill's model gives 1.14 W/(m K) at 300 K for the conductivity that its lattice would have as a glass, which is roughly the least that it could have.", "In r²SCAN it is a metal, whose electrons carry and scatter heat, so Slack's estimate is left out."]}, "run_times": {"this_calculation": ["The learned potential PET-OMat, finite-difference Hessian to precondition DFT's relaxation, 2 runs (46 atoms): 10 to 11 s each on 4 vCPUs (AMD EPYC).", "VASP, r²SCAN relaxation in a fixed cell for the elastic constants, 2 runs (46 atoms, 6×6×6 k-mesh, 3 steps): 51 to 67 min each on 32 vCPUs.", "Together these used 63 vCPU-hours."]}}